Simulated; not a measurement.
{"formula": "La6CoNiAg2", "space_group": "R-3", "property": "vacancy", "of": {"defect": "Ag vacancy", "charge": 0}, "method": {"name": "r²SCAN supercell, relaxed in a fixed cell", "program": "dft", "known_error": "In 25 pure metals the vacancy's energy was 0.3 eV from the measured one on average and up to 1.1 eV off; no alloy or metallic compound was checked, and of magnetic compounds only two oxides, whose O vacancies were 0.3 and 0.9 eV too high."}, "notes": ["The remaining notes are on the crystal's structure and ground state.", "r²SCAN puts the magnetic metals Cr, Fe and Co too low in energy beside many of their compounds, so one that has been made can seem unstable, most of all where that element is among its competing phases."], "values": {"formation_energy_with_its_atom_put_in_its_element_eV": null, "element_as": null, "change_of_net_moment_muB": null}, "structure": {"cell": {"a": 7.684, "c": 17.44}, "sites": [["La", "18f", 0.0064, 0.407, 0.7496], ["Co", "3a", 0, 0, 0], ["Ni", "3b", 0, 0, 0.5], ["Ag", "6c", 0, 0, 0.2507]], "relaxed_in": "r²SCAN", "starting_structure": "a calculated one from the Alexandria database"}, "ground_state": {"method": "r²SCAN", "program": "dft", "energy_above_hull_meV_per_atom": 86, "magnetic_order": "none"}, "notes_on_the_results": {"notes": ["Its energy isn't settled. Of the 29 atoms over 5.3 Å away, it moves 16 by more than the 0.5 Å that is allowed. The largest such move is La's 1.45 Å, so the supercell may be too small for it, or the crystal unstable. The crystal itself has a lower form, into which the defect lets it relax. With the atom put back, the supercell of 50 atoms relaxes to 8 meV per atom under the crystal, or 0.41 eV in all. There Ni has moved furthest, by 1.66 Å, and to within 0.1 Å the space group is P1. In a metal, so small a gain may come from the sampling of k-points. In a supercell of 50 atoms that repeats every 10.6 Å, the calculation gave 0.66 eV for the vacancy, against fcc Ag (space group Fm-3m). The vacancy is set against the supercell relaxed without it, which lies 0.41 eV under the undistorted crystal. The cell's net moment changed by 0.52 μB. A lone vacancy's energy in this crystal may be very different, so nothing here counts as a value. A learned potential (PET-OMat) finds the crystal itself ready to distort, as DFT does, so DFT started from the undistorted crystal. Other minima weren't looked for, and one may be lower."]}, "run_times": {"this_property": ["The learned potential PET-OMat, relaxations of a supercell with a vacancy (49 atoms, 1 defect position): 93 s on 16 vCPUs (AMD EPYC).", "r²SCAN relaxation in a fixed cell, 3 runs (12 k-points): from 4.2 min (50 atoms, 15 steps) to 21 min (49 atoms, spin-polarised, 7 steps) on 16 vCPUs, summing to 32 min.", "r²SCAN single point, 4 runs: from 86 s (10 atoms, 600 k-points) to 11 min (50 atoms, 120 k-points) on 16 vCPUs, summing to 28 min.", "r²SCAN single point (10 atoms, 60 k-points): 32 s on 4 vCPUs (Intel Xeon).", "r²SCAN single point (49 atoms, 120 k-points, spin-polarised): 41 min on 32 vCPUs (Intel Xeon).", "Together these used 38 vCPU-hours.", "Its runs, timed or not, include those on the perfect crystal, but not any shared ones behind its element's energy."]}}